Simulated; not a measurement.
{"formula": "C16H6O8Pb2", "space_group": "C2/m", "property": "point defect", "of": {"defect": "O vacancy", "site": ["O", "8j", 0.1202, 0.1274, 0.3308]}, "method": {"name": "DD-RSH-CAM supercell at one k-point, with the atoms held where r²SCAN+rVV10 left them after a search in PBEsol, and corrected for its size", "program": "VASP 6.6.1, with our DFT code for the band gap and the permittivities, and pydefect 0.10.1 for the correction", "known_error": "Seven anion vacancies' levels were 0.2 eV from measured ones on average."}, "notes": ["In our tests on nine oxides of Zn, Cd or main-group metals, DD-RSH-CAM's gap was always wider than the measured one, by 0.7 eV on average. So this gap may be too wide, and levels may lie nearer one edge or both than is given.", "The remaining notes are on the crystal's structure and ground state.", "The gap in r²SCAN+rVV10 is typically 20 to 30% too narrow, by our tests."], "caution": "Some of these results are doubtful; see the notes after them.", "values": {"host_band_gap_eV": 4.16, "stable_charges": [2, 1, 0, -1], "transition_levels": [{"charges": "+2/+1", "above_valence_band_eV": 0.92, "below_conduction_band_eV": 3.24}, {"charges": "+1/0", "above_valence_band_eV": 1.79, "below_conduction_band_eV": 2.37}, {"charges": "0/-1", "above_valence_band_eV": 3.57, "below_conduction_band_eV": 0.59}]}, "structure": {"cell": {"a": 9.13, "b": 18.686, "c": 4.608, "beta": 117.89}, "sites": [["Pb", "4g", 0, 0.2254, 0], ["H", "4i", 0.113, 0, 0.396], ["H", "8j", 0.0911, 0.3847, 0.7246], ["C", "4i", 0.1986, 0, 0.6556], ["C", "4i", 0.4344, 0, 0.3263], ["C", "8j", 0.1305, 0.4361, 0.8449], ["C", "8j", 0.1889, 0.1323, 0.6407], ["C", "8j", 0.2466, 0.4358, 0.1757], ["O", "8j", 0.1202, 0.1274, 0.3308], ["O", "8j", 0.2047, 0.1908, 0.7917]], "relaxed_in": "r²SCAN+rVV10", "starting_structure": "a measured one from the Crystallography Open Database"}, "ground_state": {"method": "r²SCAN+rVV10", "program": "our DFT code", "energy_above_hull_meV_per_atom": 172, "magnetic_order": "none"}, "notes_on_the_results": {"notes": ["Charges from +2 to −2 were calculated, in a supercell of 96 atoms whose images lie 9.5 Å apart. There, at one mean-value k-point, away from Γ, VASP relaxed ten defect structures with PBEsol, and then, with r²SCAN+rVV10, the best at each charge that the defect held. A relaxation stops, often at its first step in the second functional, once it is predicted to gain under 4 meV more in the first or 8 meV in the second, and that gain is counted. One that runs out of steps may have up to 50 meV left. The size correction (after Kumagai and Oba) uses a static permittivity of 5.8 to 9.5 by axis. Of two sites it is on the one that is lowest at a charge of 0, by 0.10 eV in PBEsol. Its other charges were started only there, and on another site its levels may differ.", "VASP then ran DD-RSH-CAM on five of the defect's structures and on the perfect cell, with the atoms held. Those are the states that were stable in r²SCAN or might become so, and the hybrid hasn't tested any other charge. The valence-band top is the perfect cell's highest level, moved by r²SCAN's step from its k-point to the true top, and the gap of 4.2 eV is DD-RSH-CAM's by our DFT code. These values leave out spin–orbit coupling, which hardly changes the ground state's gap. DD-RSH-CAM's share of exact exchange falls from 100% at short range to 27% at long range, which is the inverse of the crystal's electronic permittivity, and is half way between at 0.4 Å.", "As the Fermi level rises through the gap, the defect's charge goes from +2 to +1, then 0, then −1. (+2/+1) lies 0.92 eV above the valence-band top and 3.24 eV below the conduction-band bottom. (+1/0) lies 1.79 eV above the valence-band top and 2.37 eV below the conduction-band bottom. (0/−1) lies 3.57 eV above the valence-band top and 0.59 eV below the conduction-band bottom.", "Counting from the valence-band top, the study from r²SCAN+rVV10's energies, in HSE06's gap of 3.3 eV, has (+2/+1) at 0.51 eV; (+1/0) at 1.21 eV; (0/−1) at 2.76 eV. That puts (+2/+1) 2.74 eV, (+1/0) 2.04 eV and (0/−1) 0.50 eV below HSE06's conduction-band bottom.", "At a charge of 0, its nearest C (at first 1.27 Å away) moves about 0.1 Å inwards. At a charge of −1, with one unpaired electron and 49% of the atoms' spin on three C, its nearest C (at first 1.27 Å away) moves about 0.1 Å inwards. At a charge of +1, with one unpaired electron and 82% of the atoms' spin on one C and one O, its nearest C (at first 1.27 Å away) moves by under 0.05 Å on average. At a charge of +2, its nearest C (at first 1.27 Å away) moves about 0.25 Å outwards.", "At a charge of +2, DD-RSH-CAM leaves a force of 1.9 eV/Å, net of any in the perfect cell, on an atom, so that state might gain up to some tenths of an eV by relaxing."]}, "run_times": {"this_property": ["Our DFT code, r²SCAN DFPT permittivity and Born charges with their ground state (32 atoms, 54 k-points, further k-points of its own for the field's response): 42 s on 16 vCPUs (Intel Xeon).", "Our DFT code, RPA@r²SCAN dielectric matrix at one q-point with its ground state (32 atoms, 3 k-points, 1,449 empty bands, 150 eV screening cutoff): 60 s on 16 vCPUs (Intel Xeon).", "Our DFT code, DD-RSH-CAM single point (32 atoms, 36 k-points): 2.8 min on 16 vCPUs (Intel Xeon).", "Our DFT code, DD-RSH-CAM's screened stand-in single point with band energies (32 atoms, 36 k-points, bands at 1 k-point): 2.9 min on 16 vCPUs (Intel Xeon).", "Our DFT code, r²SCAN single point (32 atoms, 36 k-points): 16 s on 4 vCPUs (AMD EPYC).", "Our DFT code, r²SCAN single point (32 atoms, 120 k-points): 10 s on 16 vCPUs (AMD EPYC).", "Our DFT code, r²SCAN single point with band energies, 3 runs (32 atoms, 36 k-points): from 9 s (bands at 33 k-points) to 14 s (bands at 99 k-points) on 16 vCPUs (AMD EPYC), summing to 32 s.", "Our DFT code, HSE06 single point with band energies (32 atoms, 36 k-points, bands at 1 k-point): 2.1 min on 16 vCPUs (AMD EPYC).", "Our DFT code, r²SCAN single point with band energies (32 atoms, 63 k-points, bands at 4 k-points): 6 s on 16 vCPUs (AMD EPYC).", "Our DFT code, r²SCAN DFPT Γ-point phonons, permittivity and Born charges with their ground state (32 atoms, 54 k-points, further k-points of its own for the field's response): 73 s on 16 vCPUs (AMD EPYC).", "pydefect, finite-size charge corrections, 16 runs: 2 to 4 s each on 4 vCPUs, summing to 44 s.", "Its runs, timed or not, include those on the perfect crystal, and the semilocal search for the defect's structures."]}}